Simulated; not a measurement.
{"material": "amorphous Zr₈₇Ti₁₃ oxide", "family": "amorphous high-κ oxides", "design": {"base": "Zr", "second": "Ti", "second_percent": 13, "third": null, "third_percent": 0, "fourth": null, "fourth_percent": 0, "nitrogen": 0}, "nominal_atomic_percent": {"O": 66.67, "Ti": 4.33, "Zr": 29.0}, "method": "One cell of this glass, which learned potentials quenched from the melt and DFT then relaxed. One cell's values scatter about the glass's. Springs kept the hot anions from pairing. So fast a quench leaves more disorder than a real glass has, and the composition may really crystallise or unmix. VASP then calculated the cells in r²SCAN+rVV10 at one k-point, without spin. A cell counts as relaxed if no force is over 0.15 eV/Å. A learned potential proposes how the ions follow a strain or a field, and directions in which it slides are pinned. That can leave one cell's modulus a fifth too high. The moduli are Voigt's averages, an upper bound. Neighbours are counted within 1.32 times the cation's usual distance to its three nearest anions, and their means are over the cations. The mean bond length averages each kind of bond's median. The formation energy is from the elements' crystals and molecules, whose runs had their own cutoff and k-meshes, with no correction. The electrons' responses are plain r²SCAN's. The spectrum is of independent electrons on a finer mesh, with the empty bands raised by HSE06's shift. Tauc's line is fitted where α is 30,000 to 200,000 per cm, and no gap is given where it ends well below the cells' lowest transitions. The index is at 633 nm, from ε∞ in a finite field, with that spectrum's dispersion.", "check_against_measurements": {"summary": "Against measurements on dense films and bulk glasses of oxides and oxynitrides, this method's mean error, and its root-mean-square error in a change, were: density 1% low and 5% (45 cases); Young's modulus 18% low and 21% (29 cases); index 1% high and 3% (34 cases); dielectric constant κ 3% low and 37% (76 cases); Tauc gap 13% low and 23% (31 cases, and 1 with no value). Over amorphous materials of all sorts, they were 1% high and 2% for 50 bond lengths, and 1% high and 13% for 53 coordination numbers. No formation energy or thermal conductivity was compared.", "properties": {"density": {"bar": "met", "least_change_taken_as_resolved": "12%"}, "Young's modulus": {"bar": "missed, with an error in a change of 21% (23% among films), against a bar of 11% and 64% for predicting no change", "least_change_taken_as_resolved": "26%"}, "refractive index": {"bar": "missed, with an error in a change of 4.1% among films, against a bar of 3.5% and 19% for predicting no change", "least_change_taken_as_resolved": "7%"}, "dielectric constant κ": {"bar": "missed, with an error in a change of 37% (45% among films), against a bar of 15% and 90% for predicting no change", "least_change_taken_as_resolved": "57%"}, "Tauc gap": {"bar": "missed, with an error in a change of 23%, against a bar of 9% and 39% for predicting no change", "least_change_taken_as_resolved": "26%"}, "mean bond length": {"bar": "missed, with an error in a change of 2.7% among films, against a bar of 2% and 22% for predicting no change", "least_change_taken_as_resolved": "4%"}, "mean coordination number": {"bar": "missed, with an error in a change of 13% (15% among films), against a bar of 10% and 69% for predicting no change", "least_change_taken_as_resolved": "17%"}}}, "known_limit": "In the comparison with measurements, five of nine films with much La or Zr had a calculated κ of 1.6 to 1.8 times the measured one, though two of LaLuO₃ had a third too little. So a rise in κ that comes from adding either may not be real.", "atoms_in_the_cell": {"O": 66, "Ti": 4, "Zr": 29}, "density_g_per_cm3": 5.616, "youngs_modulus_gpa": 157.306, "mean_coordination": 6.818, "mean_bond_length_angstrom": 2.142, "formation_energy_ev_per_atom": -3.637, "static_dielectric_constant": 27.99, "refractive_index": 2.275, "tauc_gap_ev": 4.322, "bulk_modulus_gpa": 141.319, "shear_modulus_gpa": 59.836, "electronic_dielectric_constant": 4.978, "hse06_gap_between_levels_at_gamma_ev": 4.324, "failures": [], "structure_from_the_learned_potential": {"cubic_cell_side_angstrom": 10.501, "positions_angstrom": {"O": [[8.596, 6.977, 8.469], [3.846, 1.925, 6.071], [0.089, 2.923, 2.983], [4.298, 10.172, 4.444], [6.732, 4.867, 1.276], [2.856, 4.382, 2.73], [2.154, 6.977, 7.623], [7.057, 2.41, 9.689], [4.314, 9.129, 6.937], [4.208, 0.77, 8.562], [1.444, 0.366, 5.28], [4.591, 6.317, 7.521], [5.058, 4.037, 6.188], [4.858, 2.324, 0.985], [0.686, 4.894, 1.489], [7.35, 10.299, 4.755], [7.763, 7.355, 1.707], [1.946, 0.001, 9.859], [1.898, 6.22, 9.811], [1.535, 1.564, 7.62], [2.274, 8.292, 5.2], [1.499, 1.337, 1.423], [1.476, 9.752, 2.963], [5.265, 4.961, 3.859], [4.389, 3.304, 9.049], [6.282, 0.547, 7.058], [3.877, 10.063, 1.676], [10.088, 4.675, 7.915], [9.498, 2.132, 7.591], [1.974, 3.19, 10.123], [10.255, 7.317, 6.479], [9.57, 10.223, 6.659], [1.971, 8.256, 0.827], [1.723, 3.08, 4.891], [7.176, 2.908, 6.946], [9.953, 6.095, 3.184], [2.737, 5.478, 5.206], [10.009, 1.169, 10.205], [9.745, 6.714, 0.135], [4.381, 7.292, 1.837], [2.196, 4.198, 7.504], [10.295, 4.767, 5.342], [8.738, 2.563, 1.434], [8.366, 2.531, 4.808], [4.192, 8.719, 9.703], [1.529, 9.488, 7.498], [4.219, 5.155, 0.177], [2.001, 6.811, 3.028], [9.29, 4.174, 10.31], [6.099, 10.284, 0.164], [8.057, 10.091, 9.122], [5.739, 2.43, 4.101], [7.759, 5.199, 3.645], [9.58, 8.386, 4.195], [7.574, 5.569, 6.329], [4.611, 7.476, 4.58], [7.201, 7.637, 4.38], [6.033, 9.127, 2.656], [3.388, 1.824, 3.301], [6.689, 8.414, 7.076], [7.345, 0.8, 2.349], [9.123, 9.6, 1.194], [0.057, 8.811, 9.443], [6.488, 7.843, 9.657], [9.776, 0.457, 3.441], [6.651, 4.831, 9.057]], "Ti": [[5.058, 8.935, 0.917], [3.294, 6.913, 6.046], [5.682, 3.928, 0.16], [8.816, 1.91, 3.138]], "Zr": [[9.015, 6.447, 4.97], [0.384, 9.068, 5.536], [3.262, 1.717, 10.234], [8.334, 3.721, 8.618], [0.695, 3.307, 6.717], [1.448, 1.387, 3.534], [0.113, 0.339, 8.386], [5.814, 9.644, 8.569], [0.769, 9.895, 0.999], [5.798, 9.019, 5.339], [7.923, 0.948, 0.262], [3.065, 8.504, 3.228], [8.458, 8.223, 10.172], [6.807, 4.032, 5.055], [2.28, 8.457, 9.227], [0.296, 2.99, 0.787], [8.114, 9.268, 3.049], [5.182, 0.886, 2.919], [1.06, 4.897, 3.706], [6.083, 6.532, 3.006], [0.042, 6.516, 8.417], [2.589, 5.932, 1.296], [5.226, 2.4, 7.448], [3.013, 0.192, 6.58], [8.077, 1.063, 6.276], [3.828, 3.541, 4.493], [6.645, 6.544, 7.914], [8.916, 5.534, 1.501], [3.331, 5.166, 8.705]]}}, "structure_relaxed_by_dft": {"cubic_cell_side_angstrom": 10.48, "positions_angstrom": {"O": [[8.547, 6.887, 8.486], [3.841, 1.924, 6.073], [0.095, 2.927, 2.958], [4.266, 10.162, 4.464], [6.689, 4.889, 1.276], [2.854, 4.388, 2.714], [2.135, 6.951, 7.607], [7.031, 2.422, 9.646], [4.292, 9.071, 6.937], [4.21, 0.752, 8.558], [1.412, 0.378, 5.259], [4.561, 6.288, 7.512], [5.062, 4.037, 6.201], [4.859, 2.285, 0.986], [0.681, 4.904, 1.474], [7.378, 10.276, 4.75], [7.728, 7.357, 1.705], [1.925, 10.47, 9.833], [1.861, 6.205, 9.785], [1.526, 1.542, 7.6], [2.289, 8.305, 5.205], [1.552, 1.365, 1.395], [1.513, 9.757, 2.94], [5.259, 4.942, 3.879], [4.358, 3.278, 9.064], [6.234, 0.523, 7.001], [3.879, 10.054, 1.657], [10.108, 4.655, 7.873], [9.461, 2.129, 7.628], [1.949, 3.206, 10.066], [10.205, 7.299, 6.501], [9.566, 10.211, 6.654], [1.954, 8.229, 0.816], [1.717, 3.084, 4.867], [7.158, 2.884, 6.928], [9.925, 6.102, 3.172], [2.744, 5.485, 5.193], [9.995, 1.151, 10.238], [9.715, 6.703, 0.147], [4.383, 7.27, 1.836], [2.243, 4.147, 7.424], [10.281, 4.766, 5.323], [8.677, 2.641, 1.436], [8.401, 2.502, 4.82], [4.177, 8.717, 9.708], [1.53, 9.466, 7.481], [4.183, 5.141, 0.176], [1.993, 6.819, 3.035], [9.285, 4.183, 10.243], [6.132, 10.234, 0.187], [8.046, 10.095, 9.075], [5.759, 2.407, 4.111], [7.747, 5.168, 3.633], [9.582, 8.383, 4.193], [7.585, 5.516, 6.352], [4.614, 7.459, 4.572], [7.199, 7.608, 4.38], [5.997, 9.13, 2.706], [3.398, 1.839, 3.306], [6.678, 8.385, 7.054], [7.35, 0.799, 2.336], [9.107, 9.562, 1.175], [0.042, 8.774, 9.4], [6.457, 7.827, 9.621], [9.785, 0.467, 3.313], [6.583, 4.812, 9.037]], "Ti": [[5.06, 8.909, 0.922], [3.305, 6.914, 6.044], [5.661, 3.925, 0.154], [8.799, 1.929, 3.114]], "Zr": [[9.005, 6.431, 4.974], [0.385, 9.036, 5.57], [3.233, 1.699, 10.224], [8.319, 3.773, 8.543], [0.696, 3.275, 6.699], [1.456, 1.399, 3.512], [0.105, 0.331, 8.396], [5.786, 9.623, 8.542], [0.76, 9.886, 1.012], [5.803, 9.017, 5.315], [7.898, 0.977, 0.252], [3.077, 8.496, 3.232], [8.43, 8.201, 10.154], [6.804, 4.002, 5.047], [2.278, 8.435, 9.195], [0.292, 3.003, 0.764], [8.117, 9.238, 3.033], [5.175, 0.908, 2.896], [1.066, 4.897, 3.688], [6.066, 6.506, 3.004], [0.039, 6.495, 8.448], [2.569, 5.943, 1.287], [5.214, 2.392, 7.457], [3.012, 0.173, 6.52], [8.06, 1.051, 6.291], [3.815, 3.547, 4.52], [6.603, 6.527, 7.892], [8.887, 5.509, 1.512], [3.292, 5.129, 8.682]]}}, "run_times": ["melt and quench on the learned potential PET-MAD-S 1.6 (with VASP's single points, to correct its pressure), 6 runs (99 to 102 atoms): 3,525 to 6,888 s each on 4 vCPUs (AMD EPYC, Intel Xeon).", "r²SCAN+rVV10 relaxation in VASP, 6 runs (99 to 102 atoms): 272 to 777 s each on 16 vCPUs (AMD EPYC, Intel Xeon).", "r²SCAN response to a field in VASP, 4 runs (99 to 102 atoms): 1,227 to 2,965 s each on 16 vCPUs (AMD EPYC, Intel Xeon).", "r²SCAN+rVV10 force constants in VASP, 4 runs (99 to 102 atoms): 513 to 1,031 s each on 16 vCPUs (AMD EPYC, Intel Xeon).", "r²SCAN+rVV10 elastic constants in VASP, 6 runs (99 to 102 atoms): 944 to 2,569 s each on 16 vCPUs (AMD EPYC, Intel Xeon).", "HSE06 levels in VASP, 4 runs (99 to 102 atoms): 169 to 305 s each on 16 vCPUs (AMD EPYC, Intel Xeon).", "r²SCAN optical spectrum in VASP, 4 runs (99 to 102 atoms): 554 to 876 s each on 16 vCPUs (AMD EPYC, Intel Xeon)."]}